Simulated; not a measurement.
{"formula": "Cs2K2OCl2", "space_group": "I4/mmm", "property": "orbital make-up of the electronic states", "method": {"name": "r²SCAN+rVV10, with Löwdin's projections of the states", "program": "our DFT code", "known_error": "In our tests on 61 crystals, our DFT code and VASP agreed within 0.05 eV on a centre and 1 point on a share nine times in ten, but another choice of orbitals often changes a share by 10 to 60% of itself, and typically moves a centre by 0.1 eV, or by 0.3 for an early metal's d and 0.7 for a metal's p."}, "notes": ["Our DFT code projects the states on free atoms' orbitals, made orthogonal by Löwdin's method, and our own script averages over energy, so counts and shares are approximate.", "A shell's centre is the mean energy of the middle 80% of its filled states, over all its element's atoms, and its marks are the means around their 10% and 90% points. Its count includes its share of the bonds, so a formally empty shell has one too.", "What a shell has below the lowest energy that is counted, as in the 2s bands of N, O and F, is left out, so its count can be short.", "Energies are from the valence-band top, and states are counted down to −12 eV, or −17 for Cs 5p and K 3p. A shell may have gaps between its marks, so its centre is a mean and needn't be a level. Weight in a distant band can pull a mark far out, and the centre too.", "The shares of the highest filled and the lowest empty state are means over any states that are degenerate with them. Those within 0.3 eV can differ, since a flatter band nearby can outweigh that state.", "The empty d shell of Cs isn't projected on, so the other atoms' shares take in part of that weight.", "These states are calculated without spin–orbit coupling, which would split Cs 5p.", "The remaining notes are on the crystal's structure and ground state.", "The gap in r²SCAN+rVV10 is typically 20 to 30% too narrow, by our tests."], "caution": "Some of these results are doubtful; see the notes after them.", "structure": {"cell": {"a": 5.125, "c": 17.082}, "sites": [["Cs", "4e", 0, 0, 0.1597], ["K", "4c", 0, 0.5, 0], ["O", "2a", 0, 0, 0], ["Cl", "4e", 0, 0, 0.3731]], "relaxed_in": "r²SCAN+rVV10", "starting_structure": "a calculated one, made by putting other elements into a structure from the Materials Project or the Crystallography Open Database and relaxing it with the learned potential PET-OMat"}, "values": {"filled_shells": {"Cs 5p": {"electrons_per_atom": 5.9, "centre_eV": -9.3, "lower_mark_eV": -9.5, "upper_mark_eV": -8.9}, "K 3p": {"electrons_per_atom": 6.0, "centre_eV": -13.61, "lower_mark_eV": -13.8, "upper_mark_eV": -13.1}, "O 2p": {"electrons_per_atom": 5.4, "centre_eV": -0.42, "lower_mark_eV": -0.8, "upper_mark_eV": -0.1}, "Cl 3p": {"electrons_per_atom": 5.8, "centre_eV": -3.99, "lower_mark_eV": -4.2, "upper_mark_eV": -3.8}}, "shares_within_0.3_eV_of_the_valence_band_top_percent": {"O 2p": 91, "the rest": 9}, "shares_within_0.3_eV_of_the_conduction_band_bottom_percent": {"Cl 3p": 2, "O 2p": 1, "the rest": 97}, "shares_of_the_highest_filled_state_percent": {"O 2p": 94, "the rest": 6}, "shares_of_the_lowest_empty_state_percent": {"the rest": 100}}, "ground_state": {"method": "r²SCAN+rVV10", "program": "our DFT code", "energy_above_hull_meV_per_atom": 8, "magnetic_order": "none"}, "notes_on_the_results": {"notes": ["The highest energy at which Cs 5p holds most of the states is −8.76 eV, and the next band begins 4.45 eV above that. The highest energy at which K 3p holds most of the states is −12.71 eV, and the next band begins 3.05 eV above that.", "The rest of the states lies in shells that aren't named, such as most elements' outer s, or in no orbital, as between the atoms. At the conduction-band bottom it is so large that the named shells are a poor description. Most metals' empty p shells aren't projected on, so their neighbours' counts and shares take in part of that weight."]}, "run_times": {"this_property": ["Our DFT code, r²SCAN+rVV10 single point with density of states (7 atoms, 5×5×5 k-mesh, 12×12×12 k-mesh for the density of states): 8 s on 16 vCPUs (AMD EPYC)."]}}